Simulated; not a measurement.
{"formula": "TlTi2Cl6", "space_group": "C2/m", "property": "band gap", "method": {"name": "HSE06, without phonons or spin–orbit coupling, but for the values that name the coupling", "program": "dft", "known_error": "In our tests on 44 magnetic insulators of 3d metals, HSE06 missed the measured gap, mostly an edge of absorption, by 0.7 eV on average, and was usually too wide."}, "notes": ["HSE06 can hold up moments and open a false gap in a compound that is really a metal, as many with one d electron or a mixed valence are.", "That is with the moments along c, and is only an estimate, since a magnet's band edges may be other states in the two methods.", "The remaining notes are on the crystal's structure and ground state.", "r²SCAN+U+rVV10 can choose the wrong magnetic order, or give one to a crystal that really has none.", "A U can give moments to a compound with one d electron that really has none, as it does the metal SrVO₃, and VO₂, whose ions really pair.", "With a U, an order of the d orbitals can distort a crystal far more than it really does."], "caution": "The crystal's structure or ground state is in some doubt; see the notes after the results.", "structure": {"cell": {"a": 6.394, "b": 10.771, "c": 7.253, "beta": 90.89}, "sites": [["Tl", "2a", 0, 0, 0], ["Ti", "4h", 0, 0.3415, 0.5], ["Cl", "4i", 0.3714, 0, 0.7135], ["Cl", "8j", 0.1711, 0.1761, 0.3114]], "relaxed_in": "r²SCAN+U+rVV10 (U = 1.4 eV on Ti)", "starting_structure": "a calculated one from the Alexandria database"}, "values": {"band_gap_eV": 0.99, "gap_type": "direct", "valence_top_at": "Γ", "conduction_bottom_at": "Γ", "least_direct_gap_eV": 0.99, "band_gap_with_spin_orbit_eV": 0.99, "sizes_of_the_largest_moments_within_atomic_spheres_μB": {"Ti": 1.18}}, "ground_state": {"method": "r²SCAN+U+rVV10", "program": "dft", "energy_above_hull_meV_per_atom": 25, "band_gap_eV": 0.56, "band_gap_with_spin_orbit_eV": 0.55, "magnetic_order": "ferromagnetic", "kind_of_order_is_decided_in_this_method": false}, "notes_on_the_results": {"notes": ["Both edges belong to the majority spin.", "Spin–orbit coupling doesn't change the gap in r²SCAN+U+rVV10 on this structure, and so is taken not to change HSE06's.", "The coupling changes the ground state's gap by at most a third, and on average narrows its direct gaps by under a third of the least one, so the bands are taken not to be inverted by it.", "The remaining notes are on the crystal's structure and ground state.", "The crystal's relaxation began in space group P-31m with 9 atoms in the primitive cell, and didn't keep that symmetry.", "The magnetic order is undecided, since the lowest states are too close to rank with confidence."]}, "run_times": {"this_property": ["HSE06 single point with band energies, 2 runs (9 atoms, 32 k-points, bands at 2 k-points, spin-polarised): 33 to 39 s each on 16 vCPUs (Intel Xeon).", "PBEsol+U single point, 2 runs (9 atoms, 12 k-points, spin-polarised): 4 to 9 s each on 4 vCPUs.", "PBEsol+U search for the lowest filling of the orbitals (9 atoms, 12 k-points, spin-polarised, light settings): 41 s on 4 vCPUs (AMD EPYC).", "Together these used 23 vCPU-minutes."]}}